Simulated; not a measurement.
{"formula": "Ti2V3Si4", "space_group": "P2_1/c", "property": "orbital make-up of the electronic states", "method": {"name": "r²SCAN, with Löwdin's projections of the states", "program": "our DFT code", "known_error": "In our tests on 61 crystals, our DFT code and VASP agreed within 0.05 eV on a centre and 1 point on a share nine times in ten, but another choice of orbitals often changes a share by 10 to 60% of itself, and typically moves a centre by 0.1 eV, or by 0.3 for an early metal's d and 0.7 for a metal's p."}, "notes": ["Our DFT code projects the states on free atoms' orbitals, made orthogonal by Löwdin's method, and our own script averages over energy, so counts and shares are approximate.", "A shell's centre is the mean energy of the middle 80% of its filled states, over all its element's atoms, and its marks are the means around their 10% and 90% points. Its count includes its share of the bonds, so a formally empty shell has one too.", "Energies are from the Fermi level, and states are counted down to −17 eV. A shell may have gaps between its marks, so its centre is a mean and needn't be a level. Weight in a distant band can pull a mark far out, and the centre too.", "Densities of states are of both spins, and are converged to about 5%, except beside narrow peaks and in dips. Those at the Fermi level are averaged over about 0.1 eV, so beside a steep edge they take in its tail.", "The rest of the states lies in shells that aren't named, such as most elements' outer s, or in no orbital, as between the atoms. Most metals' empty p shells aren't projected on, so their neighbours' counts and shares take in part of that weight."], "structure": {"cell": {"a": 6.443, "b": 6.435, "c": 6.318, "beta": 109.73}, "sites": [["Ti", "4e", 0.3122, 0.1699, 0.4418], ["V", "2a", 0, 0, 0], ["V", "4e", 0.2472, 0.6762, 0.2541], ["Si", "4e", 0.0103, 0.1293, 0.6332], ["Si", "4e", 0.4233, 0.5358, 0.6468]], "relaxed_in": "r²SCAN", "starting_structure": "a calculated one from the Alexandria database"}, "values": {"filled_shells": {"Ti 3d": {"electrons_per_atom": 3.0, "centre_eV": -2.27, "lower_mark_eV": -5.6, "upper_mark_eV": -0.7}, "V 3d": {"electrons_per_atom": 4.1, "centre_eV": -2.24, "lower_mark_eV": -5.2, "upper_mark_eV": -0.7}, "Si 3p": {"electrons_per_atom": 3.0, "centre_eV": -3.95, "lower_mark_eV": -7.3, "upper_mark_eV": -2.1}}, "states_at_the_fermi_level_per_eV_per_atom": 0.45, "mean_states_per_eV_per_atom_in_ranges_from_the_fermi_level": {"−1.5 to 0 eV": 0.51, "−0.3 to 0 eV": 0.37, "0 to 0.3 eV": 0.6, "0 to 1.5 eV": 1.03}, "shares_at_the_fermi_level_percent": {"V 3d": 60, "Ti 3d": 29, "Si 3p": 6, "the rest": 5}, "states_at_the_fermi_level_per_eV_per_atom_of_its_element": {"Ti 3d": 0.58, "V 3d": 0.81, "Si 3p": 0.059}}, "ground_state": {"method": "r²SCAN", "program": "our DFT code", "energy_above_hull_meV_per_atom": 0, "magnetic_order": "none"}, "notes_on_the_results": {"notes": ["Within 1.5 eV of the Fermi level the density of states, per eV and atom and averaged over about 0.1 eV, is highest (1.34) at +1.10 eV. Within 1.5 eV of the Fermi level it is lowest (0.19) at −0.35 eV."]}, "run_times": {"this_property": ["Our DFT code, r²SCAN single point with density of states (18 atoms, 6×6×6 k-mesh, 1,210-point k-mesh for the density of states): 47 s on 16 vCPUs (AMD EPYC)."]}}